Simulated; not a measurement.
{"formula": "Nb3Sb(PO4)6", "space_group": "R3", "property": "spin–orbit splittings at the band edges", "method": {"name": "r²SCAN with spin–orbit coupling", "program": "dft", "known_error": "In our tests on 11 semiconductors with no atom heavier than tellurium, r²SCAN's split-off energies were typically 5% under the measured ones (in Carrier and Wei, arXiv:cond-mat/0403409), while its gaps are usually too narrow, and its spin splittings have had only one test against measurement (Sakano et al., arXiv:1205.3005)."}, "notes": ["The bands, and so the gap, were made self-consistent with spin–orbit coupling, with no atom moved.", "Coordinates of k are in the reciprocal axes of the conventional cell.", "The remaining notes are on the crystal's structure and ground state.", "The gap in r²SCAN is typically 20 to 30% too narrow, by our tests."], "structure": {"cell": {"a": 8.743, "c": 22.339}, "sites": [["Nb", "3a", 0, 0, 0], ["Nb", "3a", 0, 0, 0.2188], ["Nb", "3a", 0, 0, 0.4984], ["Sb", "3a", 0, 0, 0.7199], ["P", "9b", 0.0005, 0.2842, 0.608], ["P", "9b", 0.024, 0.7451, 0.1081], ["O", "9b", 0.0195, 0.1949, 0.5511], ["O", "9b", 0.0456, 0.851, 0.1655], ["O", "9b", 0.0772, 0.8702, 0.0534], ["O", "9b", 0.0866, 0.8262, 0.7698], ["O", "9b", 0.149, 0.4656, 0.9306], ["O", "9b", 0.1746, 0.4441, 0.3268], ["O", "9b", 0.1642, 0.6868, 0.1142], ["O", "9b", 0.1824, 0.4525, 0.6195]], "relaxed_in": "r²SCAN", "starting_structure": "a calculated one from the Alexandria database"}, "values": {"r²SCAN_gap_without_the_coupling_eV": 1.98, "r²SCAN_gap_with_the_coupling_eV": 1.97, "valence_top_at": "zone-boundary point k = (0, 0, 1.5)", "conduction_bottom_at": "zone-boundary point k = (0, 0, 1.5)", "valence_spin_splitting_meV": 0, "valence_spin_splitting_coefficient_α_eV_Å": "under 0.05", "conduction_spin_splitting_meV": 0, "conduction_spin_splitting_coefficient_α_eV_Å": "under 0.05"}, "ground_state": {"method": "r²SCAN", "program": "dft", "energy_above_hull_meV_per_atom": 0, "magnetic_order": "none"}, "notes_on_the_results": {"notes": ["Without the coupling, neither edge is a threefold level that lies clear of the other bands, so no split-off energy is given.", "Spins at the valence edge: the band's two branches lie within 1 meV of each other. Near the zone-boundary point k = (0, 0, 1.5) they have no splitting that is linear in k, or one with a coefficient under 0.05 eV Å. The fit gives about 0.005, which is too small to be resolved here.", "Spins at the conduction edge: the band's two branches lie within 1 meV of each other. Near the zone-boundary point k = (0, 0, 1.5) they have no splitting that is linear in k, or one with a coefficient under 0.05 eV Å. The fit gives about 0.031, which is too small to be resolved here."]}, "run_times": {"this_property": ["r²SCAN+SOC single point with band energies (34 atoms, 25 k-points, with a search for the band edges over many further k-points): 95 s on 16 vCPUs (AMD EPYC)."]}}